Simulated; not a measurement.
{"formula": "Cu2HgSiSe2S2", "space_group": "Fmm2", "property": "point defect", "of": {"defect": "Mg on Cu's site"}, "method": {"name": "r²SCAN supercell at one k-point, searched from several starting structures in PBEsol, corrected for its size, and set against HSE06's band edges", "program": "VASP 6.6.1, with our DFT code for the band edges and the permittivity, and pydefect 0.10.1 for the correction"}, "notes": ["Only the nearest neighbours are listed, so longer bonds may be left out.", "The remaining notes are on the crystal's structure and ground state.", "r²SCAN puts Cu's and Ag's filled d levels too high, so such a compound's gap is typically 0.6 to 1.1 eV too narrow, and can close."], "caution": "Some of these results are doubtful; see the notes after them.", "structure": {"cell": {"a": 7.92, "b": 7.962, "c": 10.574}, "sites": [["Cu", "8b", 0.25, 0.25, 0], ["Hg", "4a", 0, 0, 0.2376], ["Si", "4a", 0, 0, 0.7272], ["Se", "8c", 0, 0.2195, 0.8681], ["S", "8d", 0.2167, 0, 0.6043]], "relaxed_in": "r²SCAN", "starting_structure": "a calculated one from the Open Quantum Materials Database"}, "values": {"stable_charges": null, "transition_levels": null, "formation_energy_with_fermi_level_at_valence_band_top_eV": null, "formation_energy_with_fermi_level_in_mid_gap_eV": null}, "ground_state": {"method": "r²SCAN", "program": "our DFT code", "energy_above_hull_meV_per_atom": 23, "magnetic_order": "none"}, "notes_on_the_results": {"notes": ["Charges from +1 to −1 were calculated, in a supercell of 48 atoms whose images lie 10.3 Å apart. There, at one mean-value k-point, away from Γ, VASP relaxed ten defect structures with PBEsol, and then, with r²SCAN, the best at each charge that the defect held. A relaxation stops, often at its first step in the second functional, once it is predicted to gain under 4 meV more in the first or 8 meV in the second, and that gain is counted. One that runs out of steps may have up to 50 meV left. The size correction (after Kumagai and Oba) uses a static permittivity of 10.9 to 17.2 by axis, from our DFT code's perturbation theory with r²SCAN. That functional gives this crystal a direct gap of only 0.53 eV, so the permittivity is a rough one, from a coarse k-mesh that avoids the points of high symmetry.", "The band edges are HSE06's, by our DFT code, 1.3 eV apart. Aligned by the mean electrostatic potential, HSE06's valence-band top lies 0.66 eV below r²SCAN's, and its conduction-band bottom 0.12 eV above r²SCAN's, whose gap is 0.54 eV with the supercell's settings. These values leave out spin–orbit coupling, which hardly changes the ground state's gap. Unless it is said below, a deep level stays put while those edges move, so its depth changes by that edge's shift.", "The defect's levels aren't settled, since at a charge of −1 the whole cell rearranged. Started from the same rearrangement, the perfect supercell gains nothing that matters in PBEsol, so the rearrangement is the defect's own, and reaches too far for this cell.", "The study goes on without counting those runs of the defect, so none of the numbers below is settled. That leaves no calculated state at a charge of −1, though one there may be stable. It may lie far lower, so any formation energy below may be far too high, and any charge beyond those that were calculated is a guess. As the Fermi level rises through the gap, the defect's charge goes from +1 to 0. (+1/0) is shallow: no deeper state of its electron was found, and a hydrogen-like model with a calculated band mass of 0.17 free-electron masses binds it by roughly 0.012 eV.", "At a charge of +1, it has 2 S at 2.44 Å and 2 Se at 2.53 Å, where Cu had 2 S at 2.29 Å and 2 Se at 2.43 Å.", "Formation energy, not settled: 0.48 eV with the Fermi level in mid-gap (−0.18 eV at the valence-band top and 1.12 eV at the conduction-band bottom), under the conditions of growth that favour the defect most, with chemical potentials, counted from the elements at 0 K, of −2.62 eV for Mg and −0.09 eV for Cu, in equilibrium with elemental Hg, solid HgSe from the Materials Project, solid Cu₅Si₂S₇ (structure by analogy), solid Hg₂SiSe₄ (structure by analogy), solid Cu₂HgSiSe₄ from the Materials Project and solid Mg₂SiS₄ from the Materials Project. Where the energy is below zero, the defect would form until it had moved the Fermi level. These energies put the crystal 23 meV per atom above its competing phases of other formulas, which is within the functional's error, so it is taken as level with them, which narrows the chemical potentials' range or fixes them.", "At a charge of −1 at least one starting structure didn't settle, or rearranged the whole cell, and is left out. At a charge of −1 the extra electrons spread widely from each of the search's usual starting structures that settled in PBEsol, whose conduction band lies too low. So four distorted starting structures were relaxed again at a k-point where that band lies 0.51 eV higher. The lowest structure that kept those electrons localised is the best at that charge back at the usual k-point, but its distortion reaches too far for this cell. A DX centre isn't ruled out.", "These further numbers aren't settled. A state at a charge of −1 isn't counted, since the whole cell rearranged. If it is counted, then by r²SCAN's own states, at +1 and −1, the uncounted state at a charge of −1 misses being stable by 0.52 eV."], "on_the_method": {"known_error": "Twenty donors' levels were 0.15 eV from measured ones on average, but the seven deeper than 0.1 eV were 0.4 off and the worst 1.4; formation energies were 0.5 eV off for Schottky and Frenkel pairs, nearly all in halides, and a like calculation of neutral oxygen vacancies was 0.8 eV off."}}, "run_times": {"this_property": ["Our DFT code, r²SCAN single point (8 atoms, 4×4×4 k-mesh): 5 s on 4 vCPUs (AMD EPYC).", "Our DFT code, HSE06 single point with band energies (8 atoms, 5×5×5 k-mesh, bands at 2 k-points): 83 s on 16 vCPUs (AMD EPYC).", "Our DFT code, r²SCAN single point with band energies (8 atoms, 5×5×5 k-mesh, bands at 4 k-points): 11 s on 4 vCPUs (AMD EPYC).", "Our DFT code, r²SCAN DFPT permittivity and Born charges with their ground state (8 atoms, 4×4×4 k-mesh): 7.1 min on 4 vCPUs (AMD EPYC).", "Our DFT code, r²SCAN DFPT Γ-point phonons with their ground state (8 atoms, 4×4×4 k-mesh): 27 s on 16 vCPUs (AMD EPYC).", "pydefect, finite-size charge corrections, 11 runs: 2 to 3 s each on 4 vCPUs (AMD EPYC), summing to 25 s.", "Its runs, timed or not, include those on the perfect crystal, and any on an element, but not those behind its hull of competing phases."]}}